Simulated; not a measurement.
{"formula": "Rb2Np2ZrS6", "space_group": "C2/m", "property": "refractive index and optical absorption", "method": {"name": "r²SCAN+rVV10 by independent particles, moved to HSE06's gap, without excitons, local fields, phonons or spin–orbit coupling", "program": "dft", "known_error": "In our test on PbTe, whose gap spin–orbit coupling nearly closes, this method falsely made it a solar cell of 28% efficiency."}, "notes": ["Spin–orbit coupling, which is left out, splits a partly filled f shell, and may change the gap and this spectrum markedly.", "The onsets share the error of HSE06's gap. We have no test on such magnets, and in our tests on four magnetic dioxides of actinides HSE06 missed the measured gap by 0.3 eV on average.", "Coordinates of k are in the reciprocal axes of the conventional cell.", "The remaining notes are on the crystal's structure and ground state.", "A partly filled 5f shell has several states in r²SCAN, and a calculation can end in one that is up to 0.1 eV per atom above the lowest, with another gap and another ranking of the magnetic orders.", "The ground state's moments on neptunium are the spins alone, without the orbital moments that spin–orbit coupling brings. The real moments on neptunium, and their order, may be quite different, or they may vanish.", "r²SCAN puts the filled 5f levels of neptunium too high and the empty ones too low, so the real gap may be much wider than r²SCAN's.", "The ground state's two gaps alone don't show whether spin–orbit coupling has inverted the bands.", "With spin–orbit coupling a gap in r²SCAN+rVV10 is usually too narrow, unless the bands are inverted, so it needn't be nearer the real one than the gap without.", "r²SCAN+rVV10 can choose the wrong magnetic order, or give one to a crystal that really has none."], "caution": "Some of these results are doubtful; see the notes after them.", "values": {"refractive_index_at_long_wavelengths": 2.61, "electronic_permittivity": 6.79, "refractive_index_at_589_nm": 2.41, "refractive_index_at_589_nm_by_polarisation": {"along b": 2.48, "along a": 2.83, "perpendicular to the ab plane": 2.24}, "birefringence_at_long_wavelengths": 0.709, "birefringence_at_589_nm": 0.591, "abbe_number": null, "onset_of_direct_absorption_at_1_per_μm_eV": 1.44, "onset_above_band_gap_eV": 0.3, "onset_of_direct_absorption_at_10_per_μm_eV": 1.58, "direct_absorption_at_589_nm_per_μm": 36, "efficiency_of_an_ideal_solar_cell_0.5_μm_thick_by_direct_absorption_percent": 24.1}, "structure": {"cell": {"a": 6.947, "b": 11.907, "c": 8.075, "beta": 106.9}, "sites": [["Rb", "4g", 0, 0.1706, 0], ["Np", "4h", 0, 0.334, 0.5], ["Zr", "2c", 0, 0, 0.5], ["S", "4i", 0.2454, 0, 0.3113], ["S", "8j", 0.2206, 0.1565, 0.689]], "relaxed_in": "r²SCAN+rVV10", "starting_structure": "a calculated one from the Alexandria database"}, "ground_state": {"method": "r²SCAN+rVV10", "program": "dft", "energy_above_hull_meV_per_atom": 19, "magnetic_order": "ferromagnetic", "kind_of_order_is_decided_in_this_method": false}, "notes_on_the_results": {"notes": ["Spin–orbit coupling takes much of r²SCAN+rVV10's gap, so this spectrum, which lacks it, may be far from the real one.", "Every transition is moved up by 0.81 eV, which makes the least direct gap 1.43 eV, as in HSE06. The band gap in HSE06 is 1.14 eV, and without phonons nothing is absorbed between the two.", "The transition across r²SCAN+rVV10's least direct gap, at the zone-boundary point k = (0, 1, 0), is weak: its Kane energy 2|p|²/m is 0.86 eV, as a mean over polarisations. The first transition at that point whose mean Kane energy is 1 eV or more lies 2.41 eV higher.", "Some polarisation reaches 1 per μm at 1.43 eV, and at 2.10 eV all of them do, a spread of 0.68 eV. The first polarisation lies along b and the last perpendicular to the ab plane, 90° apart.", "Up to 8 eV, the mean ε₂, smoothed by 0.1 eV, has peaks of 7.5 at 1.7 eV, 1.1 at 3.5 eV, 6.3 at 4.3 eV and 4.6 at 5.4 eV.", "Light of 589 nm lies above the direct gap, so the index there is the real part of a complex one, which we haven't tested and which can change fast with the wavelength. The mean index doesn't rise from 656 nm to 486, where it is 2.56 and 1.61, so it has no Abbe number.", "Sunlight (AM1.5G) offers 42.8 mA/cm² above the band gap of 1.14 eV, of which a film 500 nm thick on a mirror, with no reflection at its front, absorbs 31.2 by direct transitions. With only the radiative loss of a perfect absorber with that gap, a film's efficiency would be 24.1%. That is as uncertain as the absorption near the edge.", "The shift exceeds the gap that it corrects, so the strength of the absorption near the edge is uncertain. Where that absorption is strong, the index is uncertain too, even at long wavelengths. In a magnet one shift for all transitions is crude, and those within an ion's own shell, which colour many such crystals, are missing. With Np, spin–orbit coupling could lower the edge by anything from almost nothing to about 1.2 eV, and no value from this spectrum is corrected for that. If p, d or f levels of Np form a band edge, spin–orbit coupling mixes them, which can brighten a weak or forbidden transition, though not one that parity forbids, and can shrink the spread between polarisations. r²SCAN+rVV10 misplaces the f levels of Np, so the transitions from or to them are unreliable.", "The remaining notes are on the crystal's structure and ground state.", "The magnetic order is undecided, since the lowest states are too close to rank with confidence.", "The gap depends on the order: in r²SCAN+rVV10 and on the same k-points, another state, with opposed spins and no net moment, has a gap that is 0.05 eV wider."]}, "run_times": {"this_property": ["HSE06 single point with band energies, 2 runs (11 atoms, 3×3×3 k-mesh, bands at 10 k-points, spin-polarised): 6.8 to 17 min each on 16 vCPUs (Intel Xeon).", "PBEsol+U single point, 2 runs (11 atoms, 12 k-points, spin-polarised): 9 s to 5.0 min each on 4 vCPUs.", "PBEsol+U search for the lowest filling of the orbitals (11 atoms, 12 k-points, spin-polarised, light settings): 53 s on 4 vCPUs (Intel Xeon).", "r²SCAN+rVV10 single point with independent-particle optics, 2 runs (11 atoms, 192 k-points, spin-polarised): 2.0 min (1 k-point for the optics, 47 empty bands) and 12 min (86 empty bands, k·p interpolation between the k-points) on 16 vCPUs (Intel Xeon).", "Together these used 10 vCPU-hours."]}}